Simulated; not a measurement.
{"formula": "Gd3Rh2Cd3", "space_group": "P-62m", "property": "relaxed structure and formation energy", "method": {"name": "r²SCAN", "program": "dft", "known_error": "On alloys and other crystals with few anions or none in our tests, it missed measured formation enthalpies by 0.05 eV per atom and volumes by 1.5% on average. Its competing phases and elements may have used any of our builds. Put on one zero, their energies agreed within 0.13 meV per atom in nine of ten, but about one magnetic run in fifty ended in another state."}, "notes": ["A learned potential took the relaxation's first steps, and DFT finished it. No distortion of lower symmetry was looked for, except any that an order of spins or orbitals brings, so the crystal may be unstable against one.", "The hull is built from a list of measured and predicted phases of these elements, in the same method. Most of those were relaxed by a learned potential and then loosely by DFT, which in a few left the potential's cell as it was.", "In our tests the cohesive energies of 22 transition metals missed by 0.4 eV per atom on average, and a compound carries its elements' errors in proportion.", "The states at the Fermi level are averaged over about 0.1 eV.", "The formation energy is relative to ferromagnetic hcp Gd, fcc Rh and hcp Cd.", "Our list of phases has no other structure of this formula, so none was compared.", "r²SCAN can choose the wrong magnetic order in a metal."], "values": {"formation_energy_eV_per_atom": -0.565, "energy_above_hull_meV_per_atom": 1, "cohesive_energy_eV_per_atom": 3.83, "band_gap_eV": 0.0, "states_at_fermi_level_per_eV_per_atom": 0.51, "unenhanced_sommerfeld_coefficient_mJ_per_K2_per_mol_of_atoms": 1.19, "density_g_per_cm3": 9.21, "volume_Å3_per_atom": 22.88, "magnetic_order": "ferromagnetic", "kind_of_order_is_decided_in_this_method": true, "net_moment_μB_per_formula_unit": 22.56, "dimensions_of_bonding": 3, "is_polar": false, "nearest_neighbours_Å": {"Gd–Rh": 2.92, "Rh–Cd": 2.98}, "neighbours": {"Gd": "4 Rh at 2.92 Å, 6 Cd (2 at 3.21 and 4 at 3.33 Å) and 2 Gd at 3.74 Å", "Rh": "6 Gd at 2.92 Å and 3 Cd at 2.98 Å", "Cd": "2 Rh at 2.98 Å, 4 Cd (2 at 2.99 and 2 at 3.74 Å) and 6 Gd (2 at 3.21 and 4 at 3.33 Å)"}, "shortest_distances_of_other_pairs_Å": {"Rh–Rh": 3.74}, "lowest_mixture_of_other_formulas": [{"formula": "GdRhCd", "space_group": "Pnma", "share_of_atoms": 0.5, "formation_energy_eV_per_atom": -0.623, "structure_is_by_analogy": true}, {"formula": "Gd4Rh2Cd3", "space_group": "P2/m", "share_of_atoms": 0.375, "formation_energy_eV_per_atom": -0.557, "structure_is_by_analogy": true}, {"formula": "GdCd2", "space_group": "P6/mmm", "share_of_atoms": 0.125, "formation_energy_eV_per_atom": -0.369, "structure_is_from": "the Materials Project"}], "energy_above_that_mixture_meV_per_atom": 1}, "structure": {"cell": {"a": 7.522, "c": 3.736}, "sites": [["Gd", "3f", 0.4236, 0, 0], ["Rh", "2d", "1/3", "2/3", 0.5], ["Cd", "3g", 0.7707, 0, 0.5]], "relaxed_in": "r²SCAN", "before_relaxation": {"source": "a guess, made by putting other elements into another crystal's structure, and relaxing or resizing it with learned potentials", "space_group": "P-62m", "cell": {"a": 7.505, "c": 3.745}, "sites": [["Gd", "3f", 0.4239, 0, 0], ["Rh", "2d", "1/3", "2/3", 0.5], ["Cd", "3g", 0.7715, 0, 0.5]]}}, "notes_on_the_results": {"notes": ["The relaxed crystal is itself among the listed phases, one built by analogy with a form of Tb₃Rh₂Cd₃."]}, "run_times": {"relaxation_and_ground_state": ["The learned potential PET-OMat, first guess at the structure, which DFT may not use (8 atoms): 8 s on 4 vCPUs (AMD EPYC).", "r²SCAN single point, 8 runs (8 atoms, spin-polarised): from 8 s (54 k-points) to 33 s (637 k-points) on 4 vCPUs (AMD EPYC), summing to 2.9 min.", "r²SCAN single point, 7 runs (spin-polarised): from 25 s (16 atoms, 162 k-points, light settings) to 2.4 min (16 atoms, 216 k-points, light settings) on 16 vCPUs, summing to 7.7 min.", "r²SCAN relaxation, 2 runs (spin-polarised): 11 s (8 atoms, 250 k-points, 5 steps) and 62 s (16 atoms, 7×7×7 k-mesh, 4 steps) on 16 vCPUs (AMD EPYC).", "r²SCAN single point with band energies (8 atoms, 686 k-points, bands at 132 k-points, spin-polarised): 55 s on 16 vCPUs (Intel Xeon).", "Together these used 2.8 vCPU-hours."]}}